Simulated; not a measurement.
{"series": "cyclo[CH(SiH2)CHCHCHCH]*, on the clean faces of conductors", "what_changes": "the face", "about": "These values are gathered from the members' own records, and the series may have further members that aren't given here. A pair of members is compared in the methods that have both. The methods disagree on it if two put it in opposite orders, each by more than any stated margin, and it's otherwise too close to tell if one is within that margin. Signs are counted likewise. A percentage is null where the mean size is within the margin. Agreement between methods doesn't show that they're right.", "quantities": [{"quantity": "the energy of SiH4(g) + 5 CH4(g) → cyclo[CH(SiH2)CHCHCHCH]* + 8.5 H2(g), in eV", "methods_and_checks": ["Plane-wave PAW DFT. rev-vdW-DF2 made the structures and vibrations, from starts that learned potentials proposed, and r²SCAN+rVV10, optB88-vdW and RPBE are single points on those structures. optB88-vdW is close kin to rev-vdW-DF2, so their agreement shows little, and RPBE has no dispersion, so it binds large fragments too weakly. A star marks what is adsorbed. Each fragment is alone in its cell on a clean face, where a film that grows is crowded and rough. Energies are electronic, with no zero-point energy unless they say so. Against 9 binding energies of H, O and small molecules on Ru, Rh and Ir, derived from measurements, the mean absolute error was 0.33 eV (29% of the mean size) in rev-vdW-DF2, 0.49 (43%) in r²SCAN+rVV10, 0.33 (29%) in optB88-vdW and 0.29 (25%) in RPBE. In rev-vdW-DF2, all of them were too strong. RPBE's error is mostly that of NH₃ and two alkanes, which it binds too weakly or not at all. In rev-vdW-DF2, 7 differences between them of over 0.2 eV (0.61 on average) were 25% off, and 100% had the right sign. So rev-vdW-DF2 missed our pass mark (0.2 eV and 25%, with differences under 50% off and 85% right in sign). Trends between faces are barely tested. No measured case had a halogen, a precursor or a large ligand, or was on Mo or a compound."], "members": [{"member": "C49-TiSi₂(021)", "rev-vdW-DF2": 4.62, "r²SCAN+rVV10": 5.21, "optB88-vdW": 4.81, "RPBE": 6.76}, {"member": "C54-TiSi₂(111)", "rev-vdW-DF2": 5.28, "r²SCAN+rVV10": 6.02, "optB88-vdW": 5.27, "RPBE": 6.85}, {"member": "C54-TiSi₂(131)", "note": "In DFT 1 of its 5 starts didn't stay whole, and the lowest of those became (Cp)* + SiH2*, so this minimum may be a high and short-lived one, whose energy is no guide to how strongly the face binds it.", "rev-vdW-DF2": 3.77, "r²SCAN+rVV10": 4.42, "optB88-vdW": 3.99, "RPBE": 6.03}, {"member": "CoSi(100)", "rev-vdW-DF2": 3.38, "r²SCAN+rVV10": 3.81, "optB88-vdW": 3.65, "RPBE": 5.62}, {"member": "CoSi₂(110)", "rev-vdW-DF2": 4.16, "r²SCAN+rVV10": 4.62, "optB88-vdW": 4.16, "RPBE": 6.06}, {"member": "CoSi₂(111)", "rev-vdW-DF2": 4.77, "r²SCAN+rVV10": 5.15, "optB88-vdW": 4.94, "RPBE": 6.7}, {"member": "CsCl-type RuSi(110)", "rev-vdW-DF2": 3.7, "r²SCAN+rVV10": 4.31, "optB88-vdW": 3.97, "RPBE": 5.99}, {"member": "HfSi(210)", "rev-vdW-DF2": 4.39, "r²SCAN+rVV10": 5.14, "optB88-vdW": 4.51, "RPBE": 6.61}, {"member": "IrSi(011)", "rev-vdW-DF2": 3.23, "r²SCAN+rVV10": 3.53, "optB88-vdW": 3.49, "RPBE": 5.45}, {"member": "MnP-type RhSi(011)", "rev-vdW-DF2": 3.44, "r²SCAN+rVV10": 3.93, "optB88-vdW": 3.56, "RPBE": 5.61}, {"member": "Mo₃Si(110)", "rev-vdW-DF2": 4.22, "r²SCAN+rVV10": 4.94, "optB88-vdW": 4.32, "RPBE": 6.15}, {"member": "Mo₅Si₃(110)", "rev-vdW-DF2": 3.89, "r²SCAN+rVV10": 4.54, "optB88-vdW": 3.94, "RPBE": 5.83}, {"member": "NbSi₂(10-12)", "rev-vdW-DF2": 3.96, "r²SCAN+rVV10": 4.59, "optB88-vdW": 4.12, "RPBE": 6.11}, {"member": "NiSi(010)", "rev-vdW-DF2": 3.32, "r²SCAN+rVV10": 3.68, "optB88-vdW": 3.48, "RPBE": 5.55}, {"member": "NiSi(111)", "rev-vdW-DF2": 3.9, "r²SCAN+rVV10": 4.35, "optB88-vdW": 4.04, "RPBE": 6.03}, {"member": "NiSi₂(111)", "rev-vdW-DF2": 4.47, "r²SCAN+rVV10": 5.0, "optB88-vdW": 4.42, "RPBE": 6.34}, {"member": "ScSi(010)", "rev-vdW-DF2": 4.07, "r²SCAN+rVV10": 4.78, "optB88-vdW": 3.96, "RPBE": 5.89}, {"member": "TaSi₂(10-12)", "rev-vdW-DF2": 3.94, "r²SCAN+rVV10": 4.51, "optB88-vdW": 4.1, "RPBE": 6.1}, {"member": "TiSi(210)", "rev-vdW-DF2": 4.51, "r²SCAN+rVV10": 5.22, "optB88-vdW": 4.56, "RPBE": 6.43}, {"member": "Ti₅Si₃(0001)", "note": "It has no spin in r²SCAN+rVV10, which would make the slab a stronger magnet. Its energy includes rev-vdW-DF2's change with spin less the clean slab's, of -0.01 eV. It had the program's warning on its electronic state: unconfirmed state. In DFT 1 of its 5 starts didn't stay whole, and the lowest of those became (Cp)* + SiH2*, so this minimum may be a high and short-lived one, whose energy is no guide to how strongly the face binds it.", "rev-vdW-DF2": 3.34, "r²SCAN+rVV10": 4.0, "optB88-vdW": 3.43, "RPBE": 5.27}, {"member": "hexagonal MoSi₂(10-11)", "rev-vdW-DF2": 4.2, "r²SCAN+rVV10": 4.81, "optB88-vdW": 4.44, "RPBE": 6.28}, {"member": "tetragonal MoSi₂(110)", "rev-vdW-DF2": 3.66, "r²SCAN+rVV10": 4.34, "optB88-vdW": 3.88, "RPBE": 5.98}, {"member": "tetragonal MoSi₂(112)", "note": "It moves an atom of the slab by 0.96 Å, so it doesn't simply lie on the face as that was cut. In DFT 1 of its 3 starts didn't stay whole, and the lowest of those became cyclo[CH(SiH)CHCHCHCH]* + H*, so this minimum may be a high and short-lived one, whose energy is no guide to how strongly the face binds it.", "rev-vdW-DF2": 4.03, "r²SCAN+rVV10": 4.67, "optB88-vdW": 4.08, "RPBE": 6.09}, {"member": "δ-Ni₂Si(100)", "rev-vdW-DF2": 3.0, "r²SCAN+rVV10": 3.42, "optB88-vdW": 3.3, "RPBE": 5.16}], "agreement": {"margin": 0.05, "all methods but RPBE": {"on_each_member's_sign": {"agree": 24, "disagree": 0}, "on_each_pair's_order": {"agree": 234, "disagree": 15, "too_close_to_tell": 27}}, "all methods": {"on_each_member's_sign": {"agree": 24, "disagree": 0}, "on_each_pair's_order": {"agree": 226, "disagree": 23, "too_close_to_tell": 27}}, "r²SCAN+rVV10 against rev-vdW-DF2": {"on_each_member's_sign": {"agree": 24, "disagree": 0}, "on_each_pair's_order": {"agree": 251, "disagree": 6, "too_close_to_tell": 19}, "mean_difference": 0.572, "mean_absolute_difference_as_percent_of_the_mean_size": 14.4, "mean_absolute_difference_in_changes_between_members_as_percent_of_their_mean_size": 24.2}, "optB88-vdW against rev-vdW-DF2": {"on_each_member's_sign": {"agree": 24, "disagree": 0}, "on_each_pair's_order": {"agree": 245, "disagree": 6, "too_close_to_tell": 25}, "mean_difference": 0.132, "mean_absolute_difference_as_percent_of_the_mean_size": 3.7, "mean_absolute_difference_in_changes_between_members_as_percent_of_their_mean_size": 20.0}, "RPBE against rev-vdW-DF2": {"on_each_member's_sign": {"agree": 24, "disagree": 0}, "on_each_pair's_order": {"agree": 237, "disagree": 13, "too_close_to_tell": 26}, "mean_difference": 2.07, "mean_absolute_difference_as_percent_of_the_mean_size": 52.1, "mean_absolute_difference_in_changes_between_members_as_percent_of_their_mean_size": 32.6}}}]}